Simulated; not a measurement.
{"formula": "MgRh2Bi2", "space_group": "Pmmn", "property": "plasma frequency and Fermi velocity", "method": {"name": "r²SCAN", "program": "The DFT code and BoltzTraP2 26.3.1", "known_error": "In our tests on 28 metals, its plasma frequencies missed the measured ones by 13% in the median and were mostly too high, most of all in the magnets Fe and FeSn, at 1.7 and 2.6 times the measured."}, "notes": ["BoltzTraP2 interpolated the bands from 3045 irreducible k-points. The sums over the Fermi surface are at 300 K, without spin–orbit coupling. The plasma frequency is Drude's, unscreened. All electrons are taken to have one mean free path λ, which isn't calculated. Correlations that make electrons heavier are left out.", "These are the figures of the magnetic order that is given, and can change much with that order.", "The remaining notes are on the crystal's structure and ground state.", "The magnetic orders were compared without spin–orbit coupling, which is strong on Rh, and can change which is lowest."], "caution": "The crystal's structure or ground state is in some doubt; see the notes after the results.", "values": {"plasma_frequency_eV": 3.71, "rms_fermi_velocity_1e5_m_per_s": 4.88, "resistivity_times_mean_free_path_1e-16_ohm_m2": 19.0, "lowest_plasma_frequency_eV": 2.87, "highest_plasma_frequency_eV": 4.35, "resistivity_times_mean_free_path_along_best_axis_1e-16_ohm_m2": 14.2, "resistivity_times_mean_free_path_along_worst_axis_1e-16_ohm_m2": 30.3, "spin_polarisation_of_current_percent": 15}, "structure": {"origin_choice": 2, "cell": {"a": 4.531, "b": 4.666, "c": 9.78}, "sites": [["Mg", "2a", 0.25, 0.25, 0.1652], ["Rh", "2b", 0.25, 0.75, 0.0037], ["Rh", "2b", 0.25, 0.75, 0.3286], ["Bi", "2a", 0.25, 0.25, 0.484], ["Bi", "2a", 0.25, 0.25, 0.8335]], "relaxed_in": "r²SCAN", "starting_structure": "a calculated one from the Alexandria database"}, "ground_state": {"method": "r²SCAN", "program": "dft", "energy_above_hull_meV_per_atom": 92, "magnetic_order": "ferromagnetic", "kind_of_order_is_decided_in_this_method": false}, "notes_on_the_results": {"notes": ["The plasma frequency is 4.35 eV along a, 3.77 along b and 2.87 along c, with a root mean square of 3.71.", "The resistivity times λ is 14.2 × 10⁻¹⁶ Ω m² along a, 18.2 along b and 30.3 along c, with a harmonic mean of 19.0.", "The mean plasma frequency is 2.82 eV for the majority spin and 2.42 eV for the minority spin, which add in squares. In these sums the two spins have 0.23 and 0.22 states per eV and atom, with root-mean-square velocities of 5.18 and 4.55 × 10⁵ m/s. With one relaxation time, the current's spin polarisation is 15%, in favour of the majority spin.", "The remaining notes are on the crystal's structure and ground state.", "The magnetic order is undecided, since the lowest states are too close to rank with confidence. DFT often gives a metal weak moments that the real one lacks, so this one's may not be real."]}, "run_times": {"this_property": ["r²SCAN single point with band energies, 14 runs (10 atoms, 432 k-points, spin-polarised): from 22 s (bands at 75 k-points) to 1.9 min (bands at 320 k-points) on 16 vCPUs, summing to 10 min.", "BoltzTraP2, band interpolation and Boltzmann transport, 5 runs (10 atoms, 15 bands): from 5 s (75 irreducible k-points) to 66 s (3,045 irreducible k-points) on 4 vCPUs (AMD EPYC), summing to 95 s.", "Together these used 2.8 vCPU-hours."]}}